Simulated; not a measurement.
{"formula": "BaPt6Ga4", "space_group": "P-6m2", "property": "optical response and colour of a metal", "method": {"name": "r²SCAN", "program": "dft", "known_error": "In our tests on 21 metals, its reflectance near 633 nm missed the measured one by 4 percentage points in the median, but by 19 to 28 in copper, TiN and AuAl₂, and in an earlier test by 38 in VN."}, "notes": ["The spectrum is that of independent particles, without local fields or spin–orbit coupling. The free electrons' damping isn't calculated, but taken as 0.1 eV. The transitions between bands are smeared by 0.1 eV, and their lifetimes, which would smooth peaks and dips, are left out.", "A reflectance is a flat surface's at normal incidence, and the colour is that of its mirror reflection in daylight. They and ε are means over polarisations. The film is free-standing and has that mean ε, and the sunlight is AM1.5G. The sphere is far smaller than the wavelength, and a value for a range is a mean over photon energy.", "The lowest plasmon is taken as the first energy at which ε₁ rises through zero with an ε₂ under 2, or under 5 if that zero is sharp. The strongest peak of energy loss can lie far higher. Over 8 eV ε₁ often grazes zero, so the plasmon can be many eV wide, and another zero could have counted. Its energy hasn't been tested against measurement."], "values": {"unscreened_plasma_energy_of_free_electrons_eV": 3.82, "least_unscreened_plasma_energy_over_polarisations_eV": 3.72, "polarisation_of_plasmon_and_onset": "none, as they are those of the mean ε", "lowest_plasmon_eV": 12.55, "interband_onset_eV": null, "reflectance_percent": {"450 nm": 53, "550 nm": 53, "633 nm": 57, "650 nm": 58}, "permittivity_at_633_nm": {"ε1": -2.8, "ε2": 20}, "interband_ε2": {"0.5 eV": 54, "0.75 eV": 32, "1 eV": 28, "1.25 eV": 25, "1.5 eV": 32, "2 eV": 20, "3 eV": 13, "5 eV": 6.9}, "plasmonic_quality_−ε1/ε2_at_633_nm": 0.14, "colour_CIELAB": {"L*": 78, "a*": 2, "b*": 1, "C*": 2}, "sunlight_absorbed_by_an_opaque_piece_percent": 42, "daylight_through_a_10_nm_film_percent": 24, "width_of_hyperbolic_range_eV": 0.0, "absorption_of_a_small_sphere_in_water_um2_per_um3": {"400 to 700 nm": 16, "700 to 1350 nm": 4.8}, "mean_interband_ε2_from_800_to_2500_nm": 31}, "structure": {"cell": {"a": 7.371, "c": 4.007}, "sites": [["Ba", "1a", 0, 0, 0], ["Pt", "3j", 0.5328, 0.4672, 0], ["Pt", "3k", 0.2025, 0.7975, 0.5], ["Ga", "1c", "1/3", "2/3", 0], ["Ga", "3k", 0.7989, 0.2011, 0.5]], "relaxed_in": "r²SCAN", "starting_structure": "a calculated one from the Alexandria database"}, "ground_state": {"method": "r²SCAN", "program": "dft", "energy_above_hull_meV_per_atom": 38, "magnetic_order": "none"}, "notes_on_the_results": {"notes": ["The free electrons' plasma energy is 3.82 eV (3.9 across c and 3.7 along c). The mean ε₁ first rises through zero at 1.07 eV, but with an ε₂ of 28 that is too damped to count as a plasmon. The lowest zero that is sharp, or has little loss, is the plasmon at 12.55 eV.", "The mean ε₂ of the transitions between bands is already over 1 at 0.3 eV, the lowest energy that is looked at, so no onset is given. A clear window, in which it stays under 1 just above the plasmon, is looked for only where the plasmon lies under 5 eV.", "The absorption of a small sphere of it in water has no strong, clear peak between 0.5 and 5 eV, but rises to 61 μm² per μm³ by 5 eV. The sphere's plasmon needs ε₁ near −3.5 and a small ε₂.", "From 5.60 eV to 6.63 eV, ε₁ is negative for one polarisation and positive for another, and that is the widest of several such stretches. But to count as hyperbolic it has to be larger in size than ε₂ in both, and no such range is 0.05 eV wide. Within that stretch it comes nearest at 5.88 eV, where ε is 0.91 + 6.2i across c and −0.94 + 6.4i along c."]}, "run_times": {"this_property": ["r²SCAN single point with independent-particle optics (11 atoms, 396 k-points, 179 bands, k·p interpolation between the k-points): 2.3 min on 4 vCPUs (AMD EPYC)."]}}